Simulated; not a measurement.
{"formula": "C16H14N4NiO6S4", "space_group": "P-1", "property": "refractive index and optical absorption", "method": {"name": "r²SCAN+rVV10 by independent particles, moved to HSE06's gap, without excitons, local fields, phonons or spin–orbit coupling", "program": "dft"}, "notes": ["The onsets rest on HSE06's gap, which is too narrow in such crystals, and leave out excitons, which lower a real edge and so take back much of that error, or reverse it. In our two tests, that gap lay 0.3 and 0.4 eV above the measured edge of absorption.", "Coordinates of k are in the reciprocal axes of the conventional cell."], "caution": "Some of these results are doubtful; see the notes after them.", "structure": {"cell": {"a": 7.019, "b": 8.587, "c": 9.444, "alpha": 64.18, "beta": 72.75, "gamma": 82.91}, "sites": [["Ni", "1a", 0, 0, 0], ["C", "2i", 0.0305, 0.5994, 0.1921], ["C", "2i", 0.1753, 0.6403, 0.023], ["C", "2i", 0.2369, 0.0533, 0.4357], ["C", "2i", 0.2748, 0.8814, 0.4696], ["C", "2i", 0.294, 0.1238, 0.1564], ["C", "2i", 0.3231, 0.8282, 0.3423], ["C", "2i", 0.3332, 0.954, 0.1839], ["C", "2i", 0.3625, 0.6479, 0.3739], ["O", "2i", 0.0178, 0.4496, 0.2969], ["O", "2i", 0.2709, 0.5197, -0.0017], ["O", "2i", 0.4827, 0.442, 0.2907], ["N", "2i", 0.2457, 0.1691, 0.2818], ["N", "2i", 0.4476, 0.6138, 0.2501], ["H", "2i", 0.197, 0.1039, 0.5275], ["H", "2i", 0.2009, 0.2949, 0.2612], ["H", "2i", 0.2651, 0.7889, 0.5939], ["H", "2i", 0.2989, 0.2267, 0.037], ["H", "2i", 0.3235, 0.5484, 0.4987], ["H", "2i", 0.3671, 0.9171, 0.0835], ["H", "2i", 0.4339, 0.5575, 0.8151], ["S", "2i", 0.1064, 0.2312, 0.7785], ["S", "2i", 0.1934, 0.8512, 0.8799]], "relaxed_in": "r²SCAN+rVV10", "starting_structure": "a measured one from the Crystallography Open Database"}, "values": {"refractive_index_at_long_wavelengths": 1.97, "electronic_permittivity": 3.88, "refractive_index_at_589_nm": 2.1, "refractive_index_at_589_nm_by_polarisation": {"at 12° from a": 1.67, "at 22° from c": 1.99, "at 22° from b": 2.55}, "birefringence_at_long_wavelengths": 0.696, "birefringence_at_589_nm": 0.88, "abbe_number": 6.1, "onset_of_direct_absorption_at_1_per_μm_eV": 2.81, "onset_above_band_gap_eV": 0.17, "onset_of_direct_absorption_at_10_per_μm_eV": 2.88, "direct_absorption_at_589_nm_per_μm": 0, "efficiency_of_an_ideal_solar_cell_0.5_μm_thick_by_direct_absorption_percent": 6.0}, "ground_state": {"method": "r²SCAN+rVV10", "program": "dft", "energy_above_hull_meV_per_atom": 299, "magnetic_order": "none"}, "notes_on_the_results": {"notes": ["The shift to HSE06's gap, of 1.35 eV, is probably set by d or f levels. It would then be false for the other transitions, and this spectrum far from the real one.", "Every transition is moved up by 1.35 eV, which makes the least direct gap 2.80 eV, as in HSE06. The band gap in HSE06 is 2.63 eV, and without phonons nothing is absorbed between the two.", "The transition across r²SCAN+rVV10's least direct gap, at the zone-boundary point k = (0.5, 0, 0.5), is weak: its Kane energy 2|p|²/m is 0.06 eV, as a mean over polarisations. That is summed over the 2 transitions within about 0.03 eV of the lowest. The first transition at that point whose mean Kane energy is 1 eV or more lies 1.95 eV higher. But absorption is strong just above that gap, so the transition across the least direct gap doesn't describe the edge.", "The polarisations' onsets lie close together: their spread, from where one reaches 1 per μm to where all do, is 0.06 eV.", "Up to 10 eV, the mean ε₂, smoothed by 0.1 eV, has 7 peaks, of which the lowest in energy and the most prominent are 3.5 at 3.1 eV, 5.0 at 4.7 eV, 3.3 at 6.0 eV and 3.7 at 7.4 eV.", "Sunlight (AM1.5G) offers 4.7 mA/cm² above the band gap of 2.63 eV, of which a film 500 nm thick on a mirror, with no reflection at its front, absorbs 2.8 by direct transitions. With only the radiative loss of a perfect absorber with that gap, a film's efficiency would be 6.0%.", "If this gap lies between the filled and the empty d levels of Ni, HSE06 may overstate it, since in pyrite it sets such levels over 1 eV farther apart than GW does (Zhang and Jiang, 2021, Front. Chem. 9, 747972). The onsets would then be too high, and the index too low.", "The remaining notes are on the crystal's structure and ground state.", "In our tests on crystals of molecules, so narrow a gap in r²SCAN+rVV10 was typically 40 to 50% narrower than HSE06's."], "on_the_method": {"known_error": "In our test on pyrite, in which so large a shift was set by d levels, this method put the edge of absorption over 1 eV too high."}}, "run_times": {"this_property": ["HSE06 single point with band energies (45 atoms, 36 k-points, bands at 6 k-points): 30 s on 32 vCPUs (AMD EPYC).", "r²SCAN+rVV10 single point with independent-particle optics (45 atoms, 36 k-points, 208 bands, k·p interpolation between the k-points): 34 s on 16 vCPUs (AMD EPYC).", "r²SCAN+rVV10 single point with independent-particle optics (45 atoms, 36 k-points, 1 k-point for the optics, 60 empty bands): 27 s on 16 vCPUs (AMD EPYC).", "Together these used 32 vCPU-minutes."]}}